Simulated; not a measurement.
{"formula": "Sr5Zn4Al", "space_group": "P4/mmm", "property": "electric field gradients and quadrupole couplings", "method": {"name": "r²SCAN", "program": "dft", "known_error": "In our tests on 74 crystals, 83 quadrupole couplings of various elements lay typically 10% from the measured ones, and within 25% four times in five, though small ones can be far off."}, "notes": ["The gradients are for atoms at rest. Vzz is the tensor's principal value of largest size. A coupling is the size of eQVzz/h, for the isotope's tabulated quadrupole moment Q (Stone, IAEA, INDC(NDS)-0833, 2021). A site's number counts its element's sites in the structure's order."], "structure": {"cell": {"a": 3.889, "c": 19.6}, "sites": [["Sr", "1a", 0, 0, 0], ["Sr", "2g", 0, 0, 0.1988], ["Sr", "2g", 0, 0, 0.3966], ["Zn", "2h", 0.5, 0.5, 0.0982], ["Zn", "2h", 0.5, 0.5, 0.2987], ["Al", "1d", 0.5, 0.5, 0.5]], "relaxed_in": "r²SCAN", "starting_structure": "a calculated one from the Alexandria database"}, "values": {"sites": {"Sr1": {"Vzz_1e21_V_per_m2": -0.43, "asymmetry": 0.0, "isotope": "87Sr", "quadrupole_coupling_size_MHz": 3.14, "highest_NQR_line_MHz": 0.523}, "Sr2": {"Vzz_1e21_V_per_m2": -0.84, "asymmetry": 0.0, "isotope": "87Sr", "quadrupole_coupling_size_MHz": 6.22, "highest_NQR_line_MHz": 1.04}, "Sr3": {"Vzz_1e21_V_per_m2": 0.23, "asymmetry": 0.0, "isotope": "87Sr", "quadrupole_coupling_size_MHz": 1.69, "highest_NQR_line_MHz": 0.281}, "Zn1": {"Vzz_1e21_V_per_m2": 0.17, "asymmetry": 0.0, "isotope": "67Zn", "quadrupole_coupling_size_MHz": 0.487, "highest_NQR_line_MHz": 0.146}, "Zn2": {"Vzz_1e21_V_per_m2": 0.72, "asymmetry": 0.0, "isotope": "67Zn", "quadrupole_coupling_size_MHz": 2.12, "highest_NQR_line_MHz": 0.636}, "Al": {"Vzz_1e21_V_per_m2": -1.08, "asymmetry": 0.0, "Vzz_axis": "along c", "isotope": "27Al", "quadrupole_coupling_size_MHz": 3.83, "highest_NQR_line_MHz": 1.15}}}, "ground_state": {"method": "r²SCAN", "program": "dft", "energy_above_hull_meV_per_atom": 61, "magnetic_order": "none"}, "notes_on_the_results": {"notes": ["By Löwdin's projections, Al's p orbital along the axis of Vzz holds 0.85 electrons, and the two across it 0.68 each on average. These counts move charge from anions to cations, so they compare only between sites with like neighbours, and to about 0.03 electron. In our tests an imbalance of under 0.2 electron followed the gradient poorly.", "At Sr1, Sr2, Sr3, Zn1 and Zn2, a coarser mesh of k-points may change the gradient by up to a quarter, or by 0.04 × 10²¹ V/m² where it is small."]}, "run_times": {"this_property": ["r²SCAN single point with electric field gradients, 2 runs (10 atoms): 10 s (676 k-points) and 18 s (1,350 k-points) on 16 vCPUs (AMD EPYC).", "r²SCAN single point (10 atoms, 324 k-points): 23 s on 4 vCPUs (AMD EPYC).", "Together these used 9.0 vCPU-minutes."]}}